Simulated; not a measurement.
{"formula": "MnSnO3", "space_group": "R3c", "property": "magnetic ordering temperature, exchange couplings and magnons", "method": {"name": "r²SCAN+U (U = 1.7 eV on Mn) fit to collinear orders' energies, with a classical Monte Carlo", "program": "The DFT code and UppASD 6.0.2", "known_error": "On oxides and fluorides with a U it was mostly too low, and came within a quarter of the measured ordering temperature for 7 of 9 in our first test but only 1 of 11 in a second, where it gave 0.1 to 2 times the measured one, and it was far too high for a ferromagnetic iodide."}, "notes": ["The couplings are from the energies of collinear orders, with the relaxed crystal held. 12 runs were made, in cells of up to 20 atoms. The k-meshes have 36 to 108 points.", "The magnons are from linear spin-wave theory without anisotropy.", "The Curie–Weiss temperature is much rougher than an ordering temperature, and can have the wrong sign where couplings compete.", "A coupling's neighbours are the number of such pairs that an atom of its first site has, on average.", "With the same couplings, quantum spins S would have mean-field and Curie–Weiss temperatures (S + 1)/S times as large as these classical ones.", "With a U the couplings and magnons may still be too strong. Classical spins order too low, which can hide that in the temperature.", "The values leave out spin–orbit coupling.", "The remaining notes are on the crystal's structure and ground state.", "In our tests on oxides of divalent Mn or Ni, the gap in r²SCAN with a U was mostly too narrow, by up to 1.8 eV.", "r²SCAN+U can choose the wrong magnetic order, or give one to a crystal that really has none."], "caution": "The crystal's structure or ground state is in some doubt; see the notes after the results.", "values": {"neel_temperature_K": 39, "mean_field_temperature_K": 58, "curie_weiss_temperature_K": -77, "model_keeps_the_order": true, "magnon_bandwidth_meV": 6.2, "fastest_magnon_speed_km_per_s": 2.2, "slowest_magnon_speed_km_per_s": 1.7, "mean_spins_with_what_they_induce_μB": {"Mn": 5.0}, "chief_couplings": [{"pair": "Mn–Mn", "distance_Å": 3.9, "neighbours": 6, "spins": "opposed", "J_meV": -2.83}, {"pair": "Mn–Mn", "distance_Å": 5.39, "neighbours": 6, "spins": "parallel", "J_meV": -0.04}, {"pair": "Mn–Mn", "distance_Å": 5.63, "neighbours": 6, "spins": "parallel", "J_meV": -0.36}, {"pair": "Mn–Mn", "distance_Å": 6.65, "neighbours": 6, "spins": "opposed", "J_meV": -0.07}, {"pair": "Mn–Mn", "distance_Å": 7.8, "neighbours": 6, "spins": "parallel", "J_meV": -0.01}]}, "measured": ["Measured on MnSnO3 (corundum, R-3c): Curie-Weiss temperature -190 K (powder, high-pressure phase, fit above 50 K)."], "structure": {"cell": {"a": 5.393, "c": 14.071}, "sites": [["Mn", "6a", 0, 0, 0], ["Sn", "6a", 0, 0, 0.2186], ["O", "18b", 0.0497, 0.3544, 0.2885]], "relaxed_in": "r²SCAN+U (U = 1.7 eV on Mn)", "starting_structure": "a calculated one from the Materials Cloud three-dimensional crystals database, as copied in the data set Massive Atomic Diversity"}, "ground_state": {"method": "r²SCAN+U", "program": "dft", "energy_above_hull_meV_per_atom": 14, "magnetic_order": "antiferromagnetic"}, "notes_on_the_results": {"notes": ["They are fitted to E = −Σ J e·e over pairs of unit vectors, so a positive J favours parallel spins. There are 5 couplings, out to 7.8 Å, which take in those of longer bonds. The fit has no separate term for one bond within that reach. The fit misses the energies by 0.00 meV per spin, where those energies span 17 meV per spin.", "All of one atom's couplings add up to: Mn +15.0 meV. In such a sum each counts as positive where it favours this order. In the model, parallel spins lie 17 meV per spin above this order, with the structure held.", "In the model this order is stable against every small turn, so no spiral, canting or other order lies lower.", "The remaining notes are on the crystal's structure and ground state.", "Another structure of this formula, a measured one (COD 1004021) in space group R-3, lies 12 meV per atom below the crystal."]}, "run_times": {"this_property": ["r²SCAN+U single point, 9 runs (spin-polarised): from 11 s (10 atoms, 108 k-points) to 30 s (20 atoms, 36 k-points) on 4 vCPUs (AMD EPYC), summing to 2.9 min.", "r²SCAN+U single point, 3 runs (20 atoms, spin-polarised): from 10 s to 16 s (both of those: 48 k-points) on 16 vCPUs (AMD EPYC), summing to 38 s.", "UppASD, classical Heisenberg Monte Carlo temperature scan with the model's ground state and spin waves (2 spins and 30 couplings per cell, supercells of some thousands of spins): 24 s on 16 vCPUs (AMD EPYC).", "Together these used 28 vCPU-minutes."]}}